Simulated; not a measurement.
{"formula": "SrLa4Au5", "space_group": "P4/mmm", "property": "Bader charges", "method": {"name": "r²SCAN, with Bader's analysis of the density", "program": "our DFT code", "known_error": "In our tests on over 100 crystals, our DFT code's and VASP's mean charges of an element differed by 0.01 e in the median, and by about 0.3 e at most, in perchlorates, where our DFT code's match a calculation with all the electrons."}, "notes": ["A Bader charge is not an oxidation state: in a salt it's usually smaller, and in an alloy it also counts how the atoms share the space.", "Our own script averages the atoms' charges, and gives any maximum of the density on a bond between two like atoms of a non-metal or metalloid to those atoms.", "Electrons between the atoms, as in an electride, count as an atom's unless the density has a maximum there.", "The values leave out spin–orbit coupling."], "structure": {"cell": {"a": 3.774, "c": 19.04}, "sites": [["Sr", "1a", 0, 0, 0], ["La", "2g", 0, 0, 0.2011], ["La", "2g", 0, 0, 0.4006], ["Au", "1d", 0.5, 0.5, 0.5], ["Au", "2h", 0.5, 0.5, 0.1101], ["Au", "2h", 0.5, 0.5, 0.3012]], "relaxed_in": "r²SCAN", "starting_structure": "a calculated one from the Alexandria database"}, "values": {"mean_charges_e": {"Sr": 1.35, "La": 1.51, "Au": -1.48}, "mean_basin_volumes_Å3": {"Sr": 20.3, "La": 22.6, "Au": 32.1}}, "ground_state": {"method": "r²SCAN", "program": "our DFT code", "energy_above_hull_meV_per_atom": 55, "magnetic_order": "none"}, "run_times": {"this_property": ["Our DFT code, r²SCAN single point with Bader charges (10 atoms, 324 k-points): 31 s on 4 vCPUs (AMD EPYC)."]}}